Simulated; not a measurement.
{"formula": "TiVO4", "space_group": "P1", "property": "magnetic ordering temperature, exchange couplings and magnons", "method": {"name": "r²SCAN+U (U = 1.4 eV on Ti and 1 eV on V) fit to collinear orders' energies, with a classical Monte Carlo", "program": "The DFT code and UppASD 6.0.2", "known_error": "On oxides and fluorides with a U it was mostly too low, and came within a quarter of the measured ordering temperature for 7 of 9 in our first test but only 1 of 11 in a second, where it gave 0.1 to 2 times the measured one, and it was far too high for a ferromagnetic iodide."}, "notes": ["The couplings are from the energies of collinear orders, with the relaxed crystal held. 24 runs were made, in cells of up to 48 atoms. The k-meshes have 36 to 80 points.", "The Curie–Weiss temperature is much rougher than an ordering temperature, and can have the wrong sign where couplings compete.", "A coupling's neighbours are the number of such pairs that an atom of its first site has, on average.", "With the same couplings, quantum spins S would have mean-field and Curie–Weiss temperatures (S + 1)/S times as large as these classical ones.", "With a U the couplings and magnons may still be too strong. Classical spins order too low, which can hide that in the temperature.", "An element's sites are numbered as they come in the structure.", "The remaining notes are on the crystal's structure and ground state.", "r²SCAN+U can choose the wrong magnetic order, or give one to a crystal that really has none.", "A U can give moments to a compound with one d electron that really has none, as it does the metal SrVO₃, and VO₂, whose ions really pair."], "caution": "Some of these results are doubtful; see the notes after them.", "structure": {"cell": {"a": 5.498, "b": 7.505, "c": 7.599, "alpha": 103.99, "beta": 101.98, "gamma": 110.32}, "sites": [["Ti", "1a", 0, 0, 0], ["Ti", "1a", 0.0182, 0.5133, 0.9964], ["Ti", "1a", 0.5097, 0.7589, 0.4852], ["Ti", "1a", 0.5066, 0.2552, 0.5117], ["V", "1a", 0.3954, 0.3338, 0.8935], ["V", "1a", 0.3974, 0.8363, 0.8767], ["V", "1a", 0.8915, 0.581, 0.392], ["V", "1a", 0.8988, 0.089, 0.3782], ["O", "1a", 0.0736, 0.7736, 0.9845], ["O", "1a", 0.085, 0.2673, 0.9741], ["O", "1a", 0.1788, 0.6976, 0.5967], ["O", "1a", 0.1894, 0.1264, 0.2757], ["O", "1a", 0.1931, 0.6186, 0.2687], ["O", "1a", 0.2077, 0.2118, 0.6145], ["O", "1a", 0.3229, 0.5681, 0.8958], ["O", "1a", 0.3276, 0.0521, 0.8886], ["O", "1a", 0.5679, 0.0199, 0.4812], ["O", "1a", 0.583, 0.5178, 0.4734], ["O", "1a", 0.6816, 0.8659, 0.7679], ["O", "1a", 0.6874, 0.4523, 0.1037], ["O", "1a", 0.7007, 0.9572, 0.1032], ["O", "1a", 0.7059, 0.3795, 0.7747], ["O", "1a", 0.8208, 0.8165, 0.3941], ["O", "1a", 0.8271, 0.3037, 0.3921]], "relaxed_in": "r²SCAN+U (U = 1.4 eV on Ti and 1 eV on V)", "starting_structure": "a calculated one from the Materials Project"}, "values": {"curie_temperature_K": 32, "mean_field_temperature_K": 75, "curie_weiss_temperature_K": 75, "model_keeps_the_order": true, "magnon_bandwidth_meV": 75, "mean_spins_with_what_they_induce_μB": {"V1": 1.0, "V2": 1.0, "V3": 1.0, "V4": 1.0}, "chief_couplings": [{"pair": "V3–V4", "distance_Å": 3.68, "neighbours": 1, "J_meV": 5.77}, {"pair": "V3–V4", "distance_Å": 3.83, "neighbours": 1, "J_meV": 3.03}, {"pair": "V2–V3", "distance_Å": 3.69, "neighbours": 1, "J_meV": 5.93}, {"pair": "V1–V2", "distance_Å": 3.71, "neighbours": 1, "J_meV": 4.6}, {"pair": "V1–V2", "distance_Å": 3.8, "neighbours": 1, "J_meV": 4.9}, {"pair": "V1–V3", "distance_Å": 3.75, "neighbours": 1, "J_meV": 4.69}, {"pair": "V1–V3", "distance_Å": 5.33, "neighbours": 1, "J_meV": 0.7}, {"pair": "V2–V4", "distance_Å": 3.77, "neighbours": 1, "J_meV": 4.7}, {"pair": "V2–V4", "distance_Å": 5.3, "neighbours": 1, "J_meV": 0.91}, {"pair": "V1–V4", "distance_Å": 3.84, "neighbours": 1, "J_meV": 3.64}]}, "ground_state": {"method": "r²SCAN+U", "program": "dft", "energy_above_hull_meV_per_atom": 28, "magnetic_order": "ferromagnetic"}, "notes_on_the_results": {"notes": ["They are fitted to E = −Σ J e·e over pairs of unit vectors, so a positive J favours parallel spins. There are 16 couplings, out to 5.3 Å, which take in those of longer bonds. Of the couplings, 6 are too small to tell from none, and taken as none. The fit misses the energies by 0.34 meV per spin, where those energies span 15 meV per spin. So large a misfit could hide weak couplings that matter, so the results are rough.", "All of one atom's couplings add up to: V1 +18.5, V2 +21.0, V3 +20.1, V4 +18.1 meV.", "In the model this order is stable against every small turn, so no spiral, canting or other order lies lower.", "In one direction its order has next to no stiffness, since its layers or chains are hardly coupled or since couplings cancel, and a lone layer or chain of such spins never quite orders. So the Monte Carlo's figure is only an estimate: the temperature at which the order spreads across the finite sample that was simulated, or across one of its layers. Whether and where the real crystal orders would depend on its anisotropy and on quantum fluctuations, which are left out.", "The magnons are from linear spin-wave theory without anisotropy, and some spins twist almost freely, at least in one direction, so no stiffness is given for the long waves.", "The remaining notes are on the crystal's structure and ground state.", "Another structure of this formula, one from Alexandria in space group C2/m, lies 23 meV per atom below the crystal."]}, "run_times": {"this_property": ["r²SCAN+U single point, 24 runs (spin-polarised): from 30 s (24 atoms, 80 k-points) to 2.2 min (48 atoms, 36 k-points) on 16 vCPUs, summing to 24 min.", "UppASD, classical Heisenberg Monte Carlo temperature scan with the model's ground state and spin waves (4 spins and 10 couplings per cell, supercells of some thousands of spins): 59 s on 16 vCPUs (AMD EPYC).", "Together these used 6.6 vCPU-hours."]}}